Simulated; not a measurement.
{"material": "amorphous Sb₂₃Ge₁₀Se₆₇", "nominal_atomic_percent": {"Ge": 10.0, "Sb": 23.0, "Se": 67.0}, "how_its_cells_were_made": "A learned potential (a NEP) cooled 6 melts of about 100 atoms (starting temperature 1200 K) at 0.7 K/ps, under 0.3 GPa, and another, PET-MAD, annealed them. VASP, in r²SCAN+rVV10 without spin, then relaxed each glass's atoms and volume at 0 K. The melts were cooled under a load, which was chosen to bring six trial glasses near their measured densities. So fast a quench leaves more disorder than a real glass has, and the composition may really crystallise or unmix.", "cells": 6, "density": {"method": "The volume that VASP's r²SCAN+rVV10 gave after the learned potential's quench.", "known_error": "It was about 4% under the measured density in 32 chalcogenide glasses and films.", "g_per_cm3": 4.81}, "thermal_conductivity": {"method": "Calculated by the harmonic theory of Allen and Feldman, in r²SCAN+rVV10 without spin, by our plane-wave PAW DFT code. That relaxed each cell's atoms again at its volume, to 0.003 eV/Å, and found its force constants by perturbation theory, at 300 eV and Γ. They were interpolated to 4×4×4 wavevectors, with the long-ranged forces of the Born charges. Those forces are left out in cells 1, 2, 4 and 6, where the filled and empty levels at that k-point, which may be a defect's, lie within 0.5 eV, and the levels there are smeared by 0.05 eV. A mode's diffusivity sums its couplings to the others by the heat flux, and we gave that sum's delta function a Gaussian's standard deviation of 0.34 to 0.37 meV, which is four spacings of the lower half of the modes. The modes have Bose–Einstein statistics, and the structure is frozen at every temperature. Anharmonicity, the long free paths of sound waves, any electrons' heat and a film's interfaces are left out.", "known_error": "It usually reads low, and it failed its check on changes. For about 35 chalcogenide glasses and films at room temperature, it gave a median of about 0.75 of the measured value, and 0.6 to 1.15 for eight in ten. Most bulk selenides read about 0.7, as did Ge₂Sb₂Te₅, the best-measured film, while one laboratory's films and two Te-rich glasses mostly read high. It followed the changes among bulk Ge–Ga–Se glasses, but among like tellurides it did worse than assuming none. Other temperatures are unchecked, and many such glasses soften or crystallise below 600 K.", "numerical_tests": "In tests on about ten chalcogenide cells, another k-point moved the value at 300 K by up to 4%, and the recommended 500 eV by about 1% at most. Leaving out the Born charges' forces lowered it by 2 to 6%. VASP's force constants, with our own sum, gave 7% more in one cell. Twice the atoms moved GeSe₂'s by −1 ± 3%.", "cautions": ["Some of these results are doubtful; see the notes after them."], "at_300_k_w_per_m_k": 0.15, "its_standard_error_over_the_cells": 0.004, "by_cell_at_300_k_w_per_m_k": {"1": 0.162, "2": 0.147, "3": 0.143, "4": 0.162, "5": 0.136, "6": 0.149}, "thermal_diffusivity_at_300_k_mm2_per_s": 0.115, "by_temperature_w_per_m_k": {"100 K": 0.137, "150 K": 0.145, "200 K": 0.148, "250 K": 0.149, "300 K": 0.15, "400 K": 0.151, "500 K": 0.151, "600 K": 0.151}, "notes_on_the_results": {"cautions": ["In cells 1, 2 and 4, some interpolated modes away from Γ are imaginary, and are left out."]}}, "minimum_thermal_conductivity": {"method": "Cahill and Pohl's formula, for comparison, with the speeds of sound from Voigt's averages of VASP's r²SCAN+rVV10 elastic constants. For those a learned potential proposed how the ions follow a strain.", "known_error": "It reads high. For about 35 chalcogenides, the value at 300 K was a median 1.3 times the measured one, and 1.1 to 2.1 for eight in ten. Such cells' Young's moduli average about 14% under the measured ones, so the speeds are probably a little low.", "longitudinal_and_transverse_speeds_km_per_s": [2.23, 1.2], "at_300_k_w_per_m_k": 0.26, "at_high_temperature_w_per_m_k": 0.26}, "thermodynamics": {"method": "Our harmonic sums over the same r²SCAN+rVV10 modes of our DFT code, at constant volume.", "known_error": "They weren't checked against measurements. They leave out anharmonicity, expansion, the glass transition and the configurational entropy.", "heat_capacity_j_per_g_k": {"100 K": 0.207, "150 K": 0.241, "200 K": 0.257, "250 K": 0.266, "300 K": 0.271, "400 K": 0.276, "500 K": 0.278, "600 K": 0.28}, "vibrational_entropy_at_300_k_j_per_k_and_mole_of_atoms": 43.4, "zero_point_energy_mev_per_atom": 24.2}, "vibrations": {"method": "Our sums over the same harmonic r²SCAN+rVV10 modes and Allen–Feldman diffusivities of our DFT code, with the cells pooled. A participation ratio is 1 where all atoms share a mode's energy equally.", "known_error": "They weren't checked against measurements. In four cells of various glasses, VASP's wavenumbers agreed within about 5 cm⁻¹ (root mean square). So small a cell describes the lowest band poorly, and overstates a localised mode's participation ratio.", "columns": ["per cent of the modes", "their mean diffusivity in mm²/s", "per cent of the conductivity at 300 K", "their mean participation ratio at Γ", "per cent of the infrared intensity at Γ, by the Born charges of cells 3 and 5"], "by_wavenumber_per_cm": {"0 to 20": [3.0, 0.467, 12.7, 0.39, 0.2], "20 to 40": [9.3, 0.287, 24.1, 0.47, 1.4], "40 to 60": [11.5, 0.205, 21.3, 0.46, 2.6], "60 to 80": [12.0, 0.149, 16.1, 0.45, 4.4], "80 to 100": [11.3, 0.104, 10.5, 0.41, 4.3], "100 to 120": [8.2, 0.07, 5.1, 0.32, 8.1], "120 to 140": [5.0, 0.048, 2.1, 0.21, 6.0], "140 to 160": [3.0, 0.029, 0.8, 0.1, 4.7], "160 to 180": [4.4, 0.038, 1.4, 0.14, 14.4], "180 to 200": [8.1, 0.04, 2.7, 0.2, 16.6], "200 to 220": [8.1, 0.031, 2.1, 0.18, 8.8], "220 to 240": [3.9, 0.011, 0.4, 0.07, 4.8], "240 to 260": [2.6, 0.009, 0.2, 0.07, 4.7], "260 to 280": [4.5, 0.01, 0.3, 0.06, 8.4], "280 to 300": [3.8, 0.011, 0.3, 0.06, 8.8], "300 to 320": [1.3, 0.004, 0.0, 0.04, 2.0]}}, "run_times": ["r²SCAN+rVV10 relaxation, perturbation theory and Allen–Feldman sums in our DFT code, 4 runs (97 to 103 atoms): 961 to 2,816 s each on 16 vCPUs (AMD EPYC).", "r²SCAN+rVV10 relaxation, perturbation theory with a field and Allen–Feldman sums in our DFT code, 2 runs (97 atoms): 814 to 1,069 s each on 16 vCPUs (AMD EPYC)."]}